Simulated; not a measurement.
{"fragment": "C2", "formula": "C2", "covered_by": "AlCl*, 6 in the cell, or 6.6 a nm²", "face": "CoAl(110)", "about": "Part of a network of reactions for the thermal atomic layer deposition of CoAl on itself. The slab was cut from the crystal at rev-vdW-DF2's lattice (a = 2.839 Å), and is 6.2 Å thick, with its lowest 50% of atoms held and Al and Co outermost. It's the face that NiAl and RhAl have lowest in rev-vdW-DF2, and its surface energy is 5% above that of CoAl's own lowest, (210), at the middle of the film's range of chemical potentials. In rev-vdW-DF2's tests of this slab with Cl, CO and an adatom, a finer k-mesh than the energies' moved an energy of adsorption by up to 0.02 eV (0.8%), a wider cell (where the site was the same) by 0.006 eV (0.3%), and more held layers by 0.04 eV (1.9%), where the percentages are of those energies' mean size. The clean slab has no moment in rev-vdW-DF2, but r²SCAN+rVV10 has a magnetic state that is 41 meV an atom lower, which isn't used.", "method": "Plane-wave PAW DFT in our DFT code. rev-vdW-DF2 made the structures and vibrations, from starts that learned potentials proposed, and r²SCAN+rVV10, optB88-vdW and RPBE are single points on those structures. optB88-vdW is close kin to rev-vdW-DF2, so their agreement shows little. RPBE has no dispersion, so it binds large fragments too weakly, to the slab and to each other. A star marks what is adsorbed. Energies are electronic, with no zero-point energy unless they say so. PET-MAD ran with D3 dispersion. The slab is Al32Co32, with its lowest 32 atoms held, in a cell of 0.91 nm² by 22.5 Å, with a dipole correction. Its k-mesh is 2×2 shifted for structures and 3×3 shifted for energies, which are extrapolated from a Gaussian smearing of 0.2 eV. Each energy had a search for lower electronic states. rev-vdW-DF2's also tested for a magnet, and the other methods have spin only where it found one. In a bond or a structure the slab's atoms are marked (s) and the layer's (l), and z is from the slab's highest atom under the layer alone. Atoms count as bonded within 1.22 times the sum of their covalent radii plus 0.1 Å, and hollows of different stacking aren't told apart. Wavenumbers are with the slab held still, so by the reduced mass the stretch of a bond to one of its atoms is too low, by up to about half where that atom is much the lighter. The layer is held still too, so the stretch of a heavy atom's bond to one of its light atoms can be several times too low. The layer's copies are spectators, and whatever the equation names is added to them. Every structure has that same count, which stay whole on the slab but are arranged anew, and its energy is taken against the layer alone, as its own search arranged it, which needn't be the lowest way. What is added can squeeze the spectators into the rest of a small cell, which can cost more than on a wide face at this coverage. Only a metal atom that is added, bare or in a complex, may bond to spectators, and not if one of its ligands is their like. Any other bond to one counts as another species, and so as another step. Whether such a layer would form, or last at a process's temperature, isn't tested here.", "the_layer_alone_in_rev-vdW-DF2": {"copies_by_their_bonds": {"Al to 2 Al and 2 Co": 6}, "contacts_of_bonding_length_between_copies": {"Al–Cl": 6, "Al–Al": 4}}, "known_errors": ["Against 9 binding energies of H, O and small molecules on Ru, Rh and Ir, derived from measurements, the mean absolute error was 0.33 eV (29% of the mean size) in rev-vdW-DF2, 0.49 (43%) in r²SCAN+rVV10, 0.33 (29%) in optB88-vdW and 0.29 (25%) in RPBE. In rev-vdW-DF2, all of them were too strong. RPBE's error is mostly that of NH₃ and two alkanes, which it binds too weakly or not at all. In rev-vdW-DF2, 7 differences between them of over 0.2 eV (0.61 on average) were 25% off, and 100% had the right sign. So rev-vdW-DF2 missed our pass mark (0.2 eV and 25%, with differences under 50% off and 85% right in sign). Trends between faces are barely tested. No measured case had a halogen, a precursor or a large ligand, or was on Mo or a compound.", "No measured case had B, Si, P, a bare cluster or a C–C scission, and the error in an energy of formation grows with each atom.", "That check is of clean faces. Among spectators only two values were checked, water's binding among O on Ru and CO's barrier to burning among O on Rh (with 0.44 of a layer, against the measured 0.5), and the mean absolute error was 0.18 eV (20% of the mean size) in rev-vdW-DF2, 0.33 (37%) in r²SCAN+rVV10, 0.18 (21%) in optB88-vdW and 0.27 (30%) in RPBE. These are too few for a pass.", "A lower arrangement may exist. A fragment that is no step's reactant has seldom had such a start.", "Of 161 random states and tops on covered faces, a search twice as long from another seed found one lower by over 0.1 eV for 29 (18%), by 1.12 eV at most, and only a higher one for 25. It found one for 1 of the 2 that had none.", "In 14 random cases with no spin in the narrower cells, VASP's r²SCAN+rVV10 gave the saddles' heights over their two ends within 0.008 eV of this program's on average (1.0% of their mean size), and 0.04 eV at worst."], "search": "The learned potential PET-MAD relaxed 72 starts, and then 32 changes to the lowest. Some were set aside, as it bonded to a spectator (30 starts); a spectator broke up (20 starts); a spectator rose out of contact with the slab (3 starts). Another learned potential relaxed the lowest again. DFT relaxed 3 of the proposed structures.", "reaction": "2 CH4(g) → C2* + 4 H2(g)", "its_energy_eV": {"covered": {"rev-vdW-DF2": 3.62, "r²SCAN+rVV10": 3.84, "optB88-vdW": 3.6, "RPBE": 4.42, "range": "0.82 eV, 21% of their mean size (0.24 eV without RPBE)", "signs": "agree"}, "clean": {"rev-vdW-DF2": 3.45, "r²SCAN+rVV10": 3.76, "optB88-vdW": 3.41, "RPBE": 4.1}}, "rise_from_the_clean_face_eV": {"rev-vdW-DF2": 0.18, "r²SCAN+rVV10": 0.08, "optB88-vdW": 0.2, "RPBE": 0.32, "range": "0.24 eV, 123% of their mean size (0.12 eV without RPBE)", "signs": "agree"}, "in_rev-vdW-DF2": {"bonded": "C to 1 Al and 2 Co (×2)", "bonded_on_the_clean_face": "C to 1 Al and 2 Co (×2)", "bonds_to_the_slab_Å": {"C1–Al(s)": [1.96], "C1–Co(s)": [2.09, 2.15], "C2–Al(s)": [1.96], "C2–Co(s)": [2.09, 2.15]}, "own_bonds_Å": {"C1–C2": 1.32}, "bader_charge_e": -1.74, "bader_charges_e": {"C1": -0.87, "C2": -0.87}, "work_function_eV": {"the_layer_alone": 4.66, "with_it": 4.69}, "wavenumbers_cm-1": "286 288 380 436 479 1551", "to_the_nearest_spectators_Å": ["C1–Al(l) 2.93", "C1–Cl(l) 3.40", "C1–Al(l) 3.65"], "structure_Å": "C1 0.00 0.00 1.31; C2 1.07 -0.76 1.31; Al(s) -1.18 0.85 0.00; Co(s) -0.20 -1.43 -0.20; Co(s) 1.36 0.78 -0.15; Al(s) 2.27 -1.59 0.00; Al(l) 2.16 1.92 1.78; Cl(l) 0.59 2.73 3.25; Al(l) -2.93 2.11 1.86"}, "doubts": ["Some of these results are doubtful; see the notes after them."], "notes_on_the_results": {"doubts": ["C2* on the clean face had the program's warning on its electronic state: unconfirmed nonmagnetic state."]}, "run_times": ["a search for a fragment's layers with the learned potential PET-MAD (84 atoms): 1,362 s on 16 vCPUs (AMD EPYC).", "anneals by molecular dynamics, and relaxations with a learned potential, and not DFT (76 atoms): 79 s on one shared H100.", "relaxations with a learned potential, and not DFT, 2 runs (76 to 78 atoms): 1 to 2 s each on one shared H100.", "rev-vdW-DF2 relaxation of a slab in our DFT code, 7 runs (76 to 78 atoms): 34 to 100 s each on 16 vCPUs (AMD EPYC, Intel Xeon).", "rev-vdW-DF2 single point on a slab in our DFT code, with a search for lower electronic states, 3 runs (76 to 78 atoms): 43 to 396 s each on 16 vCPUs (AMD EPYC, Intel Xeon).", "a search for a fragment's poses with the learned potential PET-MAD (66 atoms): 77 s on 16 vCPUs (AMD EPYC).", "a search for a fragment's poses among spectators with the learned potential PET-MAD (78 atoms): 246 s on 16 vCPUs (AMD EPYC).", "r²SCAN+rVV10 single point on a slab in our DFT code, with a search for lower electronic states, 2 runs (76 to 78 atoms): 87 to 124 s each on 16 vCPUs (AMD EPYC).", "optB88-vdW single point on a slab in our DFT code, with a search for lower electronic states, 2 runs (76 to 78 atoms): 47 to 55 s each on 16 vCPUs (AMD EPYC, Intel Xeon).", "RPBE single point on a slab in our DFT code, with a search for lower electronic states, 2 runs (76 to 78 atoms): 39 to 79 s each on 16 vCPUs (AMD EPYC, Intel Xeon).", "rev-vdW-DF2 force constants of an adsorbate by finite differences in our DFT code (78 atoms): 314 s on 16 vCPUs (Intel Xeon)."]}